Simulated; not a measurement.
{"title": "The residual resistivity of TaN (rock salt) with O on sites of N, 2.9 for each 100 of all its sites, which is 6% of its N sites", "composition, at.%": {"Ta": 50.0, "N": 47.1, "O": 2.9}, "the perfect crystal": "TaN (rock salt), Fm-3m (225)", "series": ["The residual resistivity of TaN (rock salt) with O on sites of N", "The residual resistivity of TaN (rock salt) with defects, about 3 for each 100 of all the crystal's sites", "The residual resistivity of nitrides with O on sites of N, about 3 for each 100 of all the crystal's sites"], "method": "The Kubo–Greenwood formula, summed by our own script on the levels and velocities of plane-wave PAW DFT in VASP 6.6.1, in r²SCAN, PBEsol and LDA, all on structures that PBEsol relaxed at 520 eV on 2×2×2 k-points. Each method has one self-consistent run on each cell, on 8 other inequivalent k-points, at 400 eV, with a Gaussian smearing of 0.1 eV and the PBE PAW datasets N, O and Ta. The runs have no spin, and no moments were tried. A periodic cell conducts perfectly by itself, so each one's conductivity, as a mean over directions, was summed with an added scattering rate η of 0.1 to 0.5 eV (a Lorentzian's half width), and fitted to 1/(ρ + aη) + cη. The result is the cells' mean ρ, and the extrapolation is our own. The atoms are at rest, so it leaves out phonons, as well as grain boundaries, surfaces, spin–orbit coupling and localisation beyond the cell.", "structures found by": "Three supercells of different shapes each had 104 Ta and 104 N sites. In each, 6 random N atoms were replaced by O. Each cell was shaken and relaxed on the learned potential PET-MAD, and PBEsol then relaxed its atoms and its cell. The disorder is frozen in, and wasn't annealed. We didn't calculate whether the crystal would hold so much, or would hold it in this form, so a real film may instead have other defects, clusters or a second phase.", "our tests": "We compared about 680 of our results with about 3 defects for each 100 sites, in PBEsol, with the dilute limit by another method and program, which they needn't match exactly. In hosts with ample carriers, about 530 defects with no spin gave a median of 0.99 times that limit, with four fifths between 0.78 and 1.22 times, and all between 0.3 and 2.5. Another 70 weak scatterers, whose limit is under 5 µΩ·cm, gave 0.8 to 2.3 times, and 34 that were run with spin 0.2 to 1.9. In semimetals and other hosts with few carriers, 46 gave 0.1 to 3.3 times. That leaves out the cases that we call unresolved and ten whose guests lay in another place, and no larger amount was compared. The functionals share these errors, so their spread is no bound on them.", "lab check": "This method narrowly passed its lab check on crystals. r²SCAN (or PBEsol, for three with moments) was off by a factor of 1.32 on average, where our limit for passing is 1.35, against the measured residual resistivities of 21 crystals with 2 to 26% of vacancies or solutes. It gave 0.6 to 1.3 times the measured value, but 3.5 times for one nitride whose perfect crystal is unstable. It put in the right order all ten pairs that differ only in amount, and whose measured values differ by over 20%. None had interstitials or exchanged atoms, and none was of NiAl, TiN, Ru, Mo, Rh or Ir.", "doubts": ["Some of these results are doubtful; see the notes after them."], "the methods' range, as % of their mean": 7, "each element's rough share of the states at the Fermi level within the atoms' spheres, in r²SCAN, %": {"Ta": 88, "N": 12, "O": 1}, "the first cell": {"vectors, Å": [[10.772, 6.752, -0.032], [-6.484, 9.067, -6.443], [-4.381, 6.815, 10.818]], "atoms, Å": [["N", -2.11, 4.7, -0.06], ["N", -4.33, 11.14, -4.27], ["N", 4.28, 4.71, 2.12], ["N", 6.49, 6.62, 2.24], ["N", 8.6, 8.83, 2.22], ["N", -0.03, 4.67, 2.18], ["N", 2.12, 11.12, -2.12], ["N", 4.25, 13.36, -2.12], ["N", -0.03, 6.6, 0.07], ["N", 2.08, 9.21, 0.02], ["N", 4.31, 11.16, -0.03], ["N", -4.32, 6.57, 0.03], ["N", 2.13, 6.62, 2.17], ["N", 4.28, 9.26, 2.19], ["N", 6.46, 11.17, 2.22], ["N", -2.2, 6.53, 2.22], ["N", -4.35, 13.82, -2.13], ["N", 4.26, 6.63, 4.31], ["N", 6.42, 9.28, 4.31], ["N", -2.19, 11.2, -2.13], ["N", -0.08, 13.79, -2.08], ["N", 2.17, 15.62, -2.14], ["N", -6.49, 11.01, -2.13], ["N", -2.19, 9.25, 0.01], ["N", -0.05, 11.1, 0.0], ["N", 2.1, 13.76, 0.02], ["N", 4.29, 15.73, -0.01], ["N", -4.36, 11.06, -0.01], ["N", -0.03, 9.2, 2.13], ["N", 2.14, 11.11, 2.16], ["N", 4.23, 13.86, 2.2], ["N", -4.38, 9.0, 2.12], ["N", 2.12, 9.3, 4.32], ["N", 4.29, 11.14, 4.33], ["N", -4.3, 7.08, 4.35], ["N", -4.34, 15.64, 0.02], ["N", 4.25, 9.25, 6.47], ["N", 6.42, 11.15, 6.47], ["N", -2.21, 7.07, 6.5], ["N", -2.19, 13.76, 0.01], ["N", 2.09, 18.44, 0.02], ["N", -6.55, 13.65, 0.02], ["N", -2.18, 11.09, 2.15], ["N", -0.04, 13.76, 2.18], ["N", 2.09, 15.63, 2.18], ["N", -6.55, 11.64, 2.21], ["N", -2.22, 9.22, 4.31], ["N", -0.04, 11.19, 4.3], ["N", 4.22, 15.7, 4.32], ["N", -4.36, 11.61, 4.35], ["N", -0.07, 9.24, 6.52], ["N", 2.14, 11.1, 6.47], ["N", 4.25, 13.75, 6.45], ["N", -4.42, 8.93, 6.5], ["N", -6.51, 16.14, 2.12], ["N", 2.1, 9.09, 8.6], ["N", 4.27, 11.08, 8.63], ["N", -4.36, 6.99, 8.64], ["N", -4.38, 13.62, 2.21], ["N", -2.16, 15.6, 2.14], ["N", -0.07, 18.32, 2.19], ["N", -8.71, 13.46, 2.25], ["N", -2.27, 13.73, 4.33], ["N", -0.05, 15.68, 4.31], ["N", 2.09, 18.28, 4.31], ["N", -6.57, 13.49, 4.42], ["N", -2.18, 11.46, 6.48], ["N", -0.05, 13.78, 6.47], ["N", 2.08, 15.6, 6.41], ["N", -6.55, 11.53, 6.52], ["N", -2.22, 8.93, 8.67], ["N", -0.09, 11.5, 8.61], ["N", 2.03, 13.62, 8.67], ["N", 4.24, 15.57, 8.66], ["N", -0.05, 4.7, -2.16], ["N", -6.62, 17.98, 4.41], ["N", 6.46, 4.67, 0.03], ["N", 8.61, 6.89, -0.06], ["N", -0.01, 2.07, 0.01], ["N", -4.39, 16.12, 4.36], ["N", -2.29, 18.25, 4.34], ["N", -0.08, 20.2, 4.35], ["N", -8.7, 16.04, 4.36], ["N", -4.43, 13.46, 6.55], ["N", -2.23, 15.84, 6.47], ["N", -0.04, 18.31, 6.42], ["N", -4.33, 6.55, -4.28], ["N", 2.01, 6.61, -2.12], ["N", 4.31, 9.05, -2.12], ["N", 6.44, 11.32, -2.14], ["N", 2.16, 4.7, -0.01], ["N", 4.28, 6.63, -0.02], ["N", 6.4, 8.99, -0.06], ["N", -2.17, 9.26, -4.34], ["N", 0.0, 11.17, -4.33], ["N", 2.15, 13.44, -4.31], ["N", -6.44, 9.23, -4.32], ["N", -0.02, 9.25, -2.19], ["O", -4.29, 9.49, -2.18], ["O", -2.16, 4.27, 4.32], ["O", -0.1, 6.23, 4.31], ["O", -0.02, 15.42, 0.04], ["O", 2.08, 13.88, 4.31], ["O", -2.21, 6.3, -2.14], ["Ta", 6.47, 9.06, -2.26], ["Ta", -0.1, 22.48, 4.32], ["Ta", 2.12, 2.42, 0.03], ["Ta", 4.31, 4.4, -0.05], ["Ta", 6.44, 6.85, 0.08], ["Ta", 8.6, 9.09, 0.03], ["Ta", -0.03, 8.93, -4.35], ["Ta", 2.19, 11.23, -4.29], ["Ta", 4.31, 13.69, -4.29], ["Ta", -2.16, 4.22, -2.18], ["Ta", -0.11, 6.94, -2.09], ["Ta", 2.14, 8.89, -2.14], ["Ta", 4.28, 11.2, -2.27], ["Ta", 0.02, 4.37, 0.0], ["Ta", 2.12, 6.93, 0.02], ["Ta", 4.22, 8.89, 0.06], ["Ta", 6.53, 11.14, 0.04], ["Ta", -0.03, 2.36, 2.18], ["Ta", 2.12, 4.4, 2.15], ["Ta", 4.31, 6.91, 2.15], ["Ta", 6.43, 8.92, 2.15], ["Ta", -4.31, 8.91, -4.34], ["Ta", -2.17, 11.49, -4.27], ["Ta", -0.03, 13.45, -4.24], ["Ta", 2.2, 15.67, -4.33], ["Ta", -4.35, 6.77, -2.13], ["Ta", -2.15, 9.01, -2.15], ["Ta", -0.03, 11.46, -2.16], ["Ta", 2.04, 13.39, -2.12], ["Ta", 4.36, 15.59, -2.21], ["Ta", -2.18, 6.92, 0.08], ["Ta", -0.06, 8.91, -0.05], ["Ta", 2.13, 11.42, 0.02], ["Ta", 4.26, 13.45, 0.09], ["Ta", -2.15, 4.33, 2.04], ["Ta", -0.05, 6.93, 2.23], ["Ta", 2.13, 8.9, 2.19], ["Ta", 4.3, 11.46, 2.16], ["Ta", 0.06, 4.18, 4.32], ["Ta", 2.1, 6.93, 4.32], ["Ta", 4.27, 8.91, 4.33], ["Ta", 6.38, 11.51, 4.34], ["Ta", -4.34, 11.56, -2.12], ["Ta", -2.2, 13.48, -2.15], ["Ta", -0.04, 16.0, -2.1], ["Ta", 2.06, 17.85, -2.04], ["Ta", -4.3, 8.83, -0.08], ["Ta", -2.24, 11.45, 0.03], ["Ta", -0.05, 13.32, 0.04], ["Ta", 2.16, 15.95, 0.04], ["Ta", -4.4, 6.71, 2.21], ["Ta", -2.21, 8.9, 2.15], ["Ta", -0.02, 11.42, 2.16], ["Ta", 2.11, 13.4, 2.13], ["Ta", 4.23, 16.04, 2.16], ["Ta", -2.09, 7.07, 4.32], ["Ta", -0.04, 9.03, 4.32], ["Ta", 2.12, 11.44, 4.31], ["Ta", 4.33, 13.47, 4.31], ["Ta", -2.22, 4.78, 6.6], ["Ta", -0.02, 6.96, 6.39], ["Ta", 2.09, 8.9, 6.44], ["Ta", 4.27, 11.46, 6.49], ["Ta", -6.54, 11.28, 0.06], ["Ta", -4.37, 13.45, 0.03], ["Ta", -2.21, 16.0, 0.02], ["Ta", -0.05, 18.07, 0.03], ["Ta", -4.37, 11.32, 2.17], ["Ta", -2.21, 13.4, 2.16], ["Ta", -0.04, 16.0, 2.17], ["Ta", 2.08, 17.99, 2.13], ["Ta", -4.4, 9.29, 4.34], ["Ta", -2.19, 11.47, 4.29], ["Ta", -0.16, 13.47, 4.33], ["Ta", 2.09, 16.08, 4.29], ["Ta", -4.36, 6.71, 6.48], ["Ta", -2.29, 9.24, 6.51], ["Ta", 0.02, 11.5, 6.43], ["Ta", 2.1, 13.41, 6.52], ["Ta", 4.22, 15.96, 6.49], ["Ta", -2.17, 6.7, 8.63], ["Ta", -0.08, 9.27, 8.71], ["Ta", 2.11, 11.35, 8.64], ["Ta", 4.24, 13.4, 8.6], ["Ta", -6.57, 13.82, 2.23], ["Ta", -4.32, 15.89, 2.19], ["Ta", -2.22, 17.94, 2.17], ["Ta", -0.09, 20.53, 2.19], ["Ta", -6.49, 11.25, 4.34], ["Ta", -4.44, 13.82, 4.38], ["Ta", -2.21, 15.97, 4.27], ["Ta", -0.1, 17.98, 4.32], ["Ta", -4.38, 11.23, 6.49], ["Ta", -2.24, 13.64, 6.54], ["Ta", -0.05, 16.0, 6.49], ["Ta", 2.08, 17.93, 6.48], ["Ta", -4.38, 9.2, 8.67], ["Ta", -2.26, 11.21, 8.65], ["Ta", -0.2, 13.69, 8.63], ["Ta", -8.7, 13.76, 4.41], ["Ta", -6.52, 15.78, 4.28], ["Ta", -4.49, 18.33, 4.33], ["Ta", -2.23, 20.5, 4.33], ["Ta", -6.59, 13.78, 6.6]]}, "notes_on_the_results": {"doubts": ["The perfect crystal should give zero, but gives 15 µΩ·cm in r²SCAN, 14 µΩ·cm in PBEsol and 13 µΩ·cm in LDA, as the fit can take low transitions between a crystal's own bands for scattering, and a distorted host may truly scatter. So the method may not resolve this value, which could be much too high.", "Even with no defects, the shaken crystal's atoms ended 0.14 Å (rms) from the sites that another functional gave, so the host is unstable, or its structure depends on the functional. Its own distortion is in these values and in the perfect crystal's.", "In a test in PBEsol, a small cell of this perfect crystal distorted by itself, so part of the value may come from the host's own distortion. "]}, "run_times": ["relaxations with the learned potential PET-MAD, and not DFT, 4 runs (208 atoms): 86 to 159 s each on 4 vCPUs (AMD EPYC, Intel Xeon).", "PBEsol relaxation, in VASP, 9 runs (208 atoms): 1,307 to 4,912 s each on 32 vCPUs (AMD EPYC, Intel Xeon).", "r²SCAN single point with optical matrix elements, in VASP, 6 runs (208 atoms): 1,016 to 2,087 s each on 32 vCPUs (AMD EPYC, Intel Xeon).", "PBEsol single point with optical matrix elements, in VASP, 6 runs (208 atoms): 845 to 1,757 s each on 32 vCPUs (AMD EPYC, Intel Xeon).", "LDA single point with optical matrix elements, in VASP, 6 runs (208 atoms): 758 to 1,707 s each on 32 vCPUs (AMD EPYC, Intel Xeon)."]}